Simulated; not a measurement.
{"material": "Cu(111) on Hf-ended SrHfO₃(101) (orthorhombic perovskite structure)", "family": "metal films on oxides and halides", "design": {"metal": "Cu(111)", "substrate": "SrHfO3(101):Hf"}, "interface": "Cu(111) on Hf-ended SrHfO₃(101) (orthorhombic perovskite structure)", "metal_structure": "fcc", "model": "A clean film on a clean face, at 0 K. It is strained to a common cell with at least six of its atoms to a layer, and never to a smaller one or a multiple of that, even where the two lattices match, so it usually meets the face at many different sites. The work of adhesion is the work to part them, or twice the metal's surface energy if that is less. The contact angle follows from it by the Young–Dupré equation.", "method": "r²SCAN+rVV10 with PAW at 450 eV, in the DFT code. The learned potential PET-MAD searched for the face's reconstruction and the film's placing, and DFT relaxed the lowest that it found, with the ceramic's lower half held and the film's outer layers rigid. There is no dipole correction. Each material's crystal and surface energy, and an insulator's band edges, were calculated once beforehand, and aren't among this design's timed runs.", "check_against_measurements": {"summary": "The work of adhesion was compared with published wetting, mostly read at second hand (Harding 1970, Ogino 1973, Li 1992, Gladkikh 2015, and others). Nearly all is of liquid drops, whose works were divided by 0.78, the median ratio of the liquids' measured tensions to the calculated surface energies. On 46 pairs, changes were 0.73 J/m² off, against 0.84 for predicting none, but changes of substrate alone were no better than predicting none, and Fe, Co and Ni on silica came out about 1 J/m² too low. So the least change is supported only for a change of metal. A single contact angle, fitted to all pairs, does better, at 0.60. Pairs that reacted in the laboratory were left out, though some are allowed here, such as Ti on MgO. The angle was not scored, and the height and the barrier are unchecked. Three pairs that were found later, on Y₂O₃ and BaTiO₃, were missed by 0.4 to 0.6 J/m², and leave those figures nearly as they are. Only 16 of the listed crystals were compared, so the rest are unchecked, as are films of Sb, Bi and compounds.", "properties": {"work of adhesion": {"bar": "missed, with an error in a change of 0.73 J/m² where at most 0.45 was allowed, and 73% of signs right where 80% were needed", "least_change_taken_as_resolved": "0.8 J/m²"}}, "failed": {"a work of adhesion's change between two substrates": "an error in a change of 0.68 J/m², against a bar of 0.45 and 0.60 for predicting no change"}}, "warnings": ["This face's ending names its highest atoms, or an ionic crystal's highest cation, which needn't make up its whole outer plane.", "To fit the cell, the film is strained by over 7% in one direction, far more than a thick film would hold. The work to part is that strained film's, while the metal's surface energy, which sets the contact angle and caps the work of adhesion, is the unstrained one."], "work_of_adhesion_J_per_m2": 1.23, "work_to_part_J_per_m2": 1.23, "work_to_part_before_sides_relax_J_per_m2": 1.57, "work_to_part_by_PET_MAD_J_per_m2": 0.83, "given_back_as_sides_relax_J_per_m2": {"film": 0.14, "ceramic": 0.2}, "contact_angle_degrees": 110, "metal_surface_energy_J_per_m2": 1.85, "ceramic_surface_energy_mean_of_both_faces_J_per_m2": 1.5, "first_layer_above_highest_ceramic_atom_angstrom": 2.21, "first_layer_to_nearest_ceramic_atom": {"Cu–O": {"least_angstrom": 2.02, "mean_angstrom": 2.82, "film_atoms": 12, "film_atoms_near_the_least": 3, "near_means_within_angstrom": 0.35}, "Cu–Hf": {"least_angstrom": 2.81, "mean_angstrom": 3.17, "film_atoms": 12, "film_atoms_near_the_least": 7, "near_means_within_angstrom": 0.35}, "Cu–Sr": {"least_angstrom": 4.33, "mean_angstrom": 4.8, "film_atoms": 12, "film_atoms_near_the_least": 7, "near_means_within_angstrom": 0.35}}, "in_the_top_angstrom_of_a_cell_of_the_bare_face": "8 O and 4 Hf", "area_angstrom2": 66.4, "film_principal_strains": [0.0775, -0.0649], "angle_as_laid_between_film_shortest_in_plane_bond_and_face_shortest_repeat_degrees": 0.0, "k_mesh": [3, 3, 1], "electron_barrier_with_HSE06_edges_eV": 2.77, "ceramic_HSE06_gap_on_its_mesh_eV": 5.88, "barrier_range_over_the_middle_atoms_eV": 0.15, "barrier_definition": "The bulk's HSE06 conduction edge, lined up on the electrostatic potential at the slab's middle atoms, less the slab's r²SCAN+rVV10 Fermi level. The range is the span of those atoms' line-ups. That span is between single sites of a thin, relaxed slab, and isn't the mean's error. In 173 test designs the innermost atoms alone moved the mean by at most about 0.25 eV.", "bulk_HSE06_and_r2SCAN_edges_seconds_on_16_CPUs": 79, "crystals": ["SrHfO₃ is indexed in Pnma, with a = 5.781 Å, b = 8.139 Å, c = 5.754 Å, as DFT relaxed it. It started from the Materials Project's entry mp-3378, which PET-MAD relaxed first."], "structure_relaxed_by_PET_MAD": {"cell_angstrom": [[0.0, -8.139, 0.0], [8.156, 0.0, 0.0], [0.0, 0.0, 29.854]], "elements": ["O", "O", "O", "O", "Hf", "Hf", "Hf", "Hf", "O", "O", "O", "O", "Sr", "Sr", "O", "O", "O", "O", "Sr", "Sr", "O", "O", "O", "O", "Hf", "Hf", "Hf", "Hf", "O", "O", "O", "O", "Sr", "Sr", "O", "O", "O", "O", "Sr", "Sr", "O", "O", "O", "O", "Hf", "Hf", "Hf", "Hf", "O", "O", "O", "O", "Sr", "Sr", "O", "O", "O", "O", "Sr", "Sr", "Cu", "Cu", "Cu", "Cu", "Cu", "Cu", "Cu", "Cu", "Cu", "Cu", "Cu", "Cu", "Cu", "Cu", "Cu", "Cu", "Cu", "Cu", "Cu", "Cu", "Cu", "Cu", "Cu", "Cu", "Cu", "Cu", "Cu", "Cu", "Cu", "Cu", "Cu", "Cu", "Cu", "Cu", "Cu", "Cu", "Cu", "Cu", "Cu", "Cu", "Cu", "Cu", "Cu", "Cu", "Cu", "Cu", "Cu", "Cu"], "positions_angstrom": [[2.226, -2.032, 15.617], [4.121, -4.307, 15.948], [4.121, -7.893, 15.944], [6.401, -6.102, 15.997], [2.053, -0.021, 15.682], [6.167, -8.163, 15.659], [6.167, -4.043, 15.658], [2.054, -4.047, 15.681], [6.016, -2.032, 15.278], [0.036, -0.111, 15.316], [0.036, -3.955, 15.318], [1.926, -6.102, 15.495], [4.005, -6.104, 13.854], [-0.029, -6.103, 13.808], [2.379, -3.944, 13.683], [2.381, -0.122, 13.684], [5.882, -7.804, 13.7], [5.882, -4.402, 13.7], [0.125, -2.034, 13.668], [4.133, -2.032, 13.607], [6.376, -2.034, 12.012], [0.044, -4.368, 11.892], [0.045, -7.84, 11.892], [2.446, -6.103, 11.809], [6.162, -0.006, 11.626], [2.081, 0.015, 11.623], [2.082, -4.083, 11.622], [6.162, -4.063, 11.626], [1.753, -2.034, 11.483], [4.125, -0.307, 11.387], [4.125, -3.761, 11.386], [5.948, -6.104, 11.28], [8.139, -6.105, 9.743], [4.013, -6.105, 9.701], [6.409, -3.755, 9.592], [6.409, -0.316, 9.592], [1.866, -7.838, 9.585], [1.866, -4.372, 9.586], [4.247, -2.035, 9.549], [0.141, -2.035, 9.475], [2.399, -2.035, 7.832], [4.136, -4.447, 7.738], [4.136, -7.763, 7.739], [6.572, -6.105, 7.79], [2.1, -8.119, 7.498], [2.1, -4.092, 7.498], [6.171, -0.013, 7.513], [6.171, -4.058, 7.513], [5.749, -2.035, 7.35], [0.062, -0.373, 7.348], [0.062, -3.698, 7.348], [1.788, -6.105, 7.154], [4.154, -6.105, 5.717], [7.92, -6.105, 5.688], [2.281, -3.724, 5.5], [2.281, -0.348, 5.5], [6.045, -7.808, 5.519], [6.045, -4.402, 5.519], [0.37, -2.035, 5.574], [4.061, -2.036, 5.59], [6.185, -8.85, 18.399], [8.227, -10.142, 18.152], [2.08, -8.803, 18.415], [4.133, -10.144, 18.238], [6.186, -11.439, 18.391], [8.214, -12.77, 18.18], [2.079, -11.485, 18.405], [4.133, -12.762, 17.961], [6.217, -6.083, 18.045], [8.216, -7.523, 18.186], [2.058, -6.079, 18.151], [4.132, -7.537, 17.954], [5.82, -7.362, 20.234], [7.867, -8.798, 20.268], [1.737, -7.376, 20.296], [3.802, -8.726, 20.228], [5.778, -10.147, 20.372], [7.866, -11.492, 20.264], [1.758, -10.147, 20.366], [3.8, -11.564, 20.225], [5.818, -12.927, 20.23], [7.856, -6.074, 20.184], [1.739, -12.911, 20.292], [3.794, -6.077, 20.026], [5.388, -6.075, 22.298], [7.427, -7.431, 22.298], [1.31, -6.075, 22.298], [3.349, -7.431, 22.298], [5.388, -8.788, 22.298], [7.427, -10.144, 22.298], [1.31, -8.788, 22.298], [3.349, -10.144, 22.298], [5.388, -11.501, 22.298], [7.427, -12.857, 22.298], [1.31, -11.501, 22.298], [3.349, -12.857, 22.298], [6.747, -8.788, 24.354], [8.786, -10.144, 24.354], [2.669, -8.788, 24.354], [4.708, -10.144, 24.354], [6.747, -11.501, 24.354], [8.786, -12.857, 24.354], [2.669, -11.501, 24.354], [4.708, -12.857, 24.354], [6.747, -6.075, 24.354], [8.786, -7.431, 24.354], [2.669, -6.075, 24.354], [4.708, -7.431, 24.354]]}, "structure_relaxed_by_DFT": {"cell_angstrom": [[0.0, -8.139, 0.0], [8.156, 0.0, 0.0], [0.0, 0.0, 29.854]], "elements": ["O", "O", "O", "O", "Hf", "Hf", "Hf", "Hf", "O", "O", "O", "O", "Sr", "Sr", "O", "O", "O", "O", "Sr", "Sr", "O", "O", "O", "O", "Hf", "Hf", "Hf", "Hf", "O", "O", "O", "O", "Sr", "Sr", "O", "O", "O", "O", "Sr", "Sr", "O", "O", "O", "O", "Hf", "Hf", "Hf", "Hf", "O", "O", "O", "O", "Sr", "Sr", "O", "O", "O", "O", "Sr", "Sr", "Cu", "Cu", "Cu", "Cu", "Cu", "Cu", "Cu", "Cu", "Cu", "Cu", "Cu", "Cu", "Cu", "Cu", "Cu", "Cu", "Cu", "Cu", "Cu", "Cu", "Cu", "Cu", "Cu", "Cu", "Cu", "Cu", "Cu", "Cu", "Cu", "Cu", "Cu", "Cu", "Cu", "Cu", "Cu", "Cu", "Cu", "Cu", "Cu", "Cu", "Cu", "Cu", "Cu", "Cu", "Cu", "Cu", "Cu", "Cu"], "positions_angstrom": [[2.238, -2.033, 15.711], [4.13, -4.315, 15.935], [4.13, -7.885, 15.938], [6.411, -6.101, 15.973], [2.062, -0.014, 15.645], [6.175, -8.164, 15.629], [6.174, -4.04, 15.628], [2.062, -4.052, 15.643], [6.031, -2.032, 15.247], [0.044, -0.104, 15.296], [0.044, -3.961, 15.296], [1.945, -6.102, 15.415], [4.011, -6.103, 13.839], [-0.049, -6.103, 13.795], [2.397, -3.884, 13.667], [2.397, -0.183, 13.668], [5.875, -7.793, 13.684], [5.875, -4.413, 13.683], [0.143, -2.032, 13.648], [4.157, -2.034, 13.577], [6.38, -2.034, 12.008], [0.05, -4.357, 11.89], [0.05, -7.851, 11.891], [2.433, -6.104, 11.825], [6.168, -0.005, 11.615], [2.086, 0.011, 11.61], [2.086, -4.08, 11.609], [6.168, -4.064, 11.615], [1.765, -2.034, 11.453], [4.131, -0.298, 11.378], [4.131, -3.771, 11.378], [5.959, -6.104, 11.28], [8.139, -6.105, 9.743], [4.013, -6.105, 9.701], [6.409, -3.755, 9.592], [6.409, -0.316, 9.592], [1.866, -7.838, 9.585], [1.866, -4.372, 9.586], [4.247, -2.035, 9.549], [0.141, -2.035, 9.475], [2.399, -2.035, 7.832], [4.136, -4.447, 7.738], [4.136, -7.763, 7.739], [6.572, -6.105, 7.79], [2.1, -8.119, 7.498], [2.1, -4.092, 7.498], [6.171, -0.013, 7.513], [6.171, -4.058, 7.513], [5.749, -2.035, 7.35], [0.062, -0.373, 7.348], [0.062, -3.698, 7.348], [1.788, -6.105, 7.154], [4.154, -6.105, 5.717], [7.92, -6.105, 5.688], [2.281, -3.724, 5.5], [2.281, -0.348, 5.5], [6.045, -7.808, 5.519], [6.045, -4.402, 5.519], [0.37, -2.035, 5.574], [4.061, -2.036, 5.59], [6.206, -8.849, 18.361], [8.242, -10.148, 18.2], [2.101, -8.808, 18.373], [4.156, -10.149, 18.224], [6.206, -11.449, 18.354], [8.24, -12.788, 18.174], [2.102, -11.488, 18.365], [4.153, -12.771, 17.929], [6.236, -6.085, 18.002], [8.241, -7.512, 18.176], [2.084, -6.082, 18.137], [4.152, -7.534, 17.928], [5.805, -7.371, 20.18], [7.854, -8.794, 20.25], [1.72, -7.388, 20.25], [3.792, -8.728, 20.194], [5.772, -10.15, 20.32], [7.853, -11.504, 20.248], [1.75, -10.151, 20.312], [3.792, -11.571, 20.192], [5.805, -12.927, 20.176], [7.837, -6.079, 20.167], [1.72, -12.908, 20.245], [3.776, -6.08, 20.026], [5.386, -6.079, 22.249], [7.425, -7.435, 22.249], [1.308, -6.079, 22.249], [3.347, -7.435, 22.249], [5.386, -8.792, 22.249], [7.425, -10.148, 22.249], [1.308, -8.792, 22.249], [3.347, -10.148, 22.249], [5.386, -11.505, 22.249], [7.425, -12.862, 22.249], [1.308, -11.505, 22.249], [3.347, -12.862, 22.249], [6.745, -8.792, 24.305], [8.784, -10.148, 24.305], [2.667, -8.792, 24.305], [4.706, -10.148, 24.305], [6.745, -11.505, 24.305], [8.784, -12.861, 24.305], [2.667, -11.505, 24.305], [4.706, -12.861, 24.305], [6.745, -6.079, 24.305], [8.784, -7.435, 24.305], [2.667, -6.079, 24.305], [4.706, -7.435, 24.305]]}, "run_times": ["search of a film's placings with PET-MAD (108 atoms): 94 s on 16 vCPUs (Intel Xeon).", "r²SCAN+rVV10 relaxation of a slab, 5 runs (48 to 108 atoms): 41 to 442 s each on 16 vCPUs (AMD EPYC, Intel Xeon).", "r²SCAN+rVV10 levels of a slab (108 atoms): 124 s on 16 vCPUs (AMD EPYC)."]}